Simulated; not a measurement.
{"formula": "Ca12Pd6Sn", "space_group": "Im-3", "property": "magnetic ground state among collinear orders", "method": {"name": "r²SCAN", "program": "dft", "known_error": "On metals with no moment on V to Ni or in an f shell in our tests, it told rightly whether a magnet has a net moment or is an antiferromagnet in 4 of 7, gave moments to 7 of 18 that have no magnetic order, and made weak magnets' moments several times too large. Its competing phases and elements may have used any of our builds. Put on one zero, their energies agreed within 0.13 meV per atom in nine of ten, but about one magnetic run in fifty ended in another state."}, "notes": ["The moments are spins alone, and a site's is that within a sphere whose radius is about 0.4 of its atom's shortest bond.", "The values with spin–orbit coupling rest on a further run, with no atom moved and the spins started along c. All the others leave it out."], "caution": "Some of these results are doubtful; see the notes after them.", "structure": {"cell": {"a": 10.241}, "sites": [["Ca", "24g", 0, 0.1804, 0.3037], ["Pd", "12e", 0.1295, 0, 0.5], ["Sn", "2a", 0, 0, 0]], "relaxed_in": "r²SCAN", "starting_structure": "a calculated one from the Alexandria database"}, "values": {"magnetic_order": "ferromagnetic", "kind_of_order_is_decided_in_this_method": true, "net_moment_μB_per_formula_unit": 1.31, "magnetisation_T": 0.028, "site_moments_μB": {"Pd": 0.04, "Sn": -0.03}, "spin_polarisation_at_fermi_level_percent": -22, "with_spin_orbit": {"net_spin_moment_μB_per_formula_unit": 0.9}, "without_it_on_the_same_k_points": {"net_spin_moment_μB_per_formula_unit": 0.89}, "list_of_orders": [{"order": "parallel spins", "energy_meV_per_magnetic_atom": 0}, {"order": "no moments", "energy_meV_per_magnetic_atom": 10.8}]}, "ground_state": {"method": "r²SCAN", "program": "dft", "energy_above_hull_meV_per_atom": 82}, "notes_on_the_results": {"notes": ["By their coarse meshes of k-points, the list's energies can be several meV off.", "The polarisation is averaged over about 0.1 eV, and is negative since it favours the minority spin.", "DFT often gives a metal weak moments that the real one lacks, so this one's may not be real.", "This is the lowest state found from six collinear starts. The list's distances and energies, per Pd, are from rougher runs with fewer k-points, on the structure relaxed from parallel spins. With the two compared states relaxed and with the full k-points, the best other state lies 14.2 meV per Pd higher. Most of the moment lies outside the spheres of the atoms that count as magnetic, so these energies aren't couplings between those atoms' spins.", "Its states at the Fermi level have no value with spin–orbit coupling, since the ground state and the further runs with it and without it don't all have the same net moment, which may or may not be the coupling's doing."]}}